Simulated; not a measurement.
{"formula": "Rb2PbBr3Cl", "space_group": "Immm", "property": "spin–orbit splittings at the band edges", "method": {"name": "r²SCAN with spin–orbit coupling", "program": "dft", "known_error": "In our tests on 11 semiconductors with no atom heavier than tellurium, r²SCAN's split-off energies were typically 5% under the measured ones (in Carrier and Wei, arXiv:cond-mat/0403409), while its gaps are usually too narrow, and its spin splittings have had only one test against measurement (Sakano et al., arXiv:1205.3005)."}, "notes": ["The bands, and so the gap, were made self-consistent with spin–orbit coupling, with no atom moved.", "The crystal has an inversion, which with time reversal keeps every level twofold, so no band's spins are split.", "Coordinates of k are in the reciprocal axes of the conventional cell.", "The remaining notes are on the crystal's structure and ground state.", "Without spin–orbit coupling, the gap in r²SCAN+rVV10 of a halide of Tl or Pb is typically about 10% too narrow.", "With spin–orbit coupling a gap in r²SCAN+rVV10 is usually too narrow, so it needn't be nearer the real one than the gap without."], "structure": {"cell": {"a": 5.575, "b": 5.806, "c": 17.315}, "sites": [["Rb", "4i", 0, 0, 0.3638], ["Pb", "2a", 0, 0, 0], ["Br", "2d", 0.5, 0, 0.5], ["Br", "4i", 0, 0, 0.1719], ["Cl", "2b", 0, 0.5, 0.5]], "relaxed_in": "r²SCAN+rVV10", "starting_structure": "a calculated one from the Alexandria database"}, "values": {"r²SCAN_gap_without_the_coupling_eV": 2.57, "r²SCAN_gap_with_the_coupling_eV": 1.73, "valence_top_at": "zone-boundary point k = (0.5, 0.5, 0)", "conduction_bottom_at": "zone-boundary point k = (0.5, 0.5, 0)", "valence_spin_splitting_meV": 0, "valence_spin_splitting_coefficient_α_eV_Å": 0, "conduction_spin_splitting_meV": 0, "conduction_spin_splitting_coefficient_α_eV_Å": 0}, "ground_state": {"method": "r²SCAN+rVV10", "program": "dft", "energy_above_hull_meV_per_atom": 68, "magnetic_order": "none"}, "notes_on_the_results": {"notes": ["Without the coupling, the conduction edge at the zone-boundary point k = (0.5, 0.5, 0) has three levels within 1.19 eV. With it, the second pair of levels there lies 1.41 eV higher than the first, and the third 2.13 eV higher. The closest fit to one threefold level has a split-off energy of 1.58 eV. That doesn't count as a value, since levels so far apart may be unrelated, and fit by chance.", "Without the coupling, the valence edge isn't a threefold level that lies clear of the other bands, so it gets no split-off energy."]}, "run_times": {"this_property": ["r²SCAN single point, 2 runs (7 atoms): 6 s (32 k-points) and 11 s (147 k-points) on 4 vCPUs (Intel Xeon).", "r²SCAN single point with band energies, 2 runs (7 atoms, 32 k-points): 10 s (bands at 16 k-points) and 14 s (bands at 62 k-points) on 4 vCPUs (Intel Xeon).", "r²SCAN+SOC single point with band energies (7 atoms, 32 k-points, with a search for the band edges over many further k-points): 12 s on 16 vCPUs (Intel Xeon).", "Together these used 5.9 vCPU-minutes."]}}